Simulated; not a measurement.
{"formula": "Ce3Pt2", "space_group": "R-3", "property": "a calculation that gave no result", "of": {"calculation": "relaxation and ground state"}, "method": {"name": "r²SCAN", "program": "dft"}, "structure": {"cell": {"a": 8.957, "c": 16.639}, "sites": [["Ce", "3a", 0, 0, 0], ["Ce", "6c", 0, 0, 0.2071], ["Ce", "18f", 0.0168, 0.2555, 0.5942], ["Pt", "18f", 0.0246, 0.6142, 0.5693]], "relaxed_in": null, "starting_structure": "a calculated one from the Materials Project"}, "notes_on_the_results": {"notes": ["The electrons settled in another state when the bands were calculated."]}, "run_times": {"relaxation_and_ground_state": ["r²SCAN single point, 2 runs (15 atoms): 2.9 min (5×5×5 k-mesh, light settings) and 10 min (3×3×3 k-mesh, spin-polarised) on 4 vCPUs (AMD EPYC).", "r²SCAN single point, 49 runs (spin-polarised): from 5.5 min to 1.9 h (both of those: 15 atoms, 5×5×5 k-mesh, light settings) on 16 vCPUs, summing to 34 h.", "r²SCAN single point, 8 runs (spin-polarised): from 22 min (15 atoms, 5×5×5 k-mesh, light settings) to 83 min (30 atoms, 200 k-points) on 32 vCPUs, summing to 4.9 h.", "r²SCAN relaxation, with its SCF unconverged, 5 runs (spin-polarised): from 3.6 min (15 atoms, 5×5×5 k-mesh) to 18 min (15 atoms, 400 k-points) on 16 vCPUs (AMD EPYC), summing to 54 min.", "r²SCAN relaxation (15 atoms, 5×5×5 k-mesh, spin-polarised, 8 steps): 42 min on 16 vCPUs (AMD EPYC).", "r²SCAN relaxation, 4 runs (spin-polarised, 7 steps): from 75 min (15 atoms, 400 k-points) to 3.8 h (30 atoms, 200 k-points) on 32 vCPUs (AMD EPYC), summing to 7.8 h.", "r²SCAN single point, with its SCF unconverged, 8 runs (spin-polarised): from 8.4 min (15 atoms, 5×5×5 k-mesh, light settings) to 17 min (15 atoms, 400 k-points) on 16 vCPUs (AMD EPYC), summing to 1.7 h.", "r²SCAN single point with band energies, with its SCF unconverged, 6 runs (30 atoms, 200 k-points, bands at 68 k-points, spin-polarised): 11 to 21 min each on 16 vCPUs (AMD EPYC), summing to 98 min.", "r²SCAN single point with band energies, 3 runs (30 atoms, 200 k-points, bands at 68 k-points, spin-polarised): 83 min to 2.0 h each on 32 vCPUs (AMD EPYC), summing to 4.9 h.", "Together these used 1186 vCPU-hours."]}}